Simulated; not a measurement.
{"formula": "GaBi", "space_group": "P2_1/m", "property": "Bader charges", "method": {"name": "r²SCAN+rVV10, with Bader's analysis of the density", "program": "our DFT code", "known_error": "In our tests on over 100 crystals, our DFT code's and VASP's mean charges of an element differed by 0.01 e in the median, and by about 0.3 e at most, in perchlorates, where our DFT code's match a calculation with all the electrons."}, "notes": ["A Bader charge is not an oxidation state: in a salt it's usually smaller, and in an alloy it also counts how the atoms share the space.", "Our own script averages the atoms' charges, and gives any maximum of the density on a bond between two like atoms of a non-metal or metalloid to those atoms.", "Electrons between the atoms, as in an electride, count as an atom's unless the density has a maximum there.", "The values leave out spin–orbit coupling."], "caution": "The crystal's structure or ground state is in some doubt; see the notes after the results.", "structure": {"cell": {"a": 3.208, "b": 3.334, "c": 9.864, "beta": 99.19}, "sites": [["Ga", "2e", 0.2121, 0.25, 0.4233], ["Bi", "2e", 0.9136, 0.25, 0.8332]], "relaxed_in": "r²SCAN+rVV10", "starting_structure": "a calculated one from the Alexandria database"}, "values": {"mean_charges_e": {"Ga": 0.03, "Bi": -0.03}, "mean_basin_volumes_Å3": {"Ga": 19.7, "Bi": 32.4}}, "ground_state": {"method": "r²SCAN+rVV10", "program": "our DFT code", "energy_above_hull_meV_per_atom": 126, "magnetic_order": "none"}, "notes_on_the_results": {"notes": ["The remaining notes are on the crystal's structure and ground state.", "The crystal's structure is within 0.1 Å of space group Cmcm.", "Another structure of this formula, one from the Materials Project in space group F-43m, lies 121 meV per atom below the crystal."]}, "run_times": {"this_property": ["Our DFT code, r²SCAN+rVV10 single point with Bader charges (4 atoms, 2,080 k-points): 14 s on 16 vCPUs (AMD EPYC)."]}}